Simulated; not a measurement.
{"formula": "Ni3In2Se2", "space_group": "R-3m", "property": "vacancy", "of": {"defect": "Ni vacancy", "charge": 0}, "method": {"name": "r²SCAN supercell, relaxed in a fixed cell", "program": "dft", "known_error": "In 25 pure metals the vacancy's energy was 0.3 eV from the measured one on average and up to 1.1 eV off; no alloy or metallic compound was checked, and of magnetic compounds only two oxides, whose O vacancies were 0.3 and 0.9 eV too high."}, "notes": ["It is in a supercell of 56 atoms that repeats every 10.8 Å."], "caution": "Some of these results are doubtful; see the notes after them.", "structure": {"cell": {"a": 5.421, "c": 14.148}, "sites": [["Ni", "9d", 0.5, 0, 0.5], ["In", "3a", 0, 0, 0], ["In", "3b", 0, 0, 0.5], ["Se", "6c", 0, 0, 0.2825]], "relaxed_in": "r²SCAN", "starting_structure": "a calculated one from the Materials Project"}, "values": {"formation_energy_with_its_atom_put_in_its_element_eV": 0.49, "the_same_with_no_atom_moved_eV": 0.74, "element_as": "ferromagnetic fcc Ni (space group Fm-3m)", "change_of_net_moment_muB": 0.0}, "ground_state": {"method": "r²SCAN", "program": "dft", "energy_above_hull_meV_per_atom": 27, "magnetic_order": "none"}, "notes_on_the_results": {"notes": ["Relaxing moves the nearest atoms: 2 Se by 0.23 Å inwards; 4 Ni by 0.03 Å inwards; 2 In by 0.04 Å inwards.", "A learned potential (PET-OMat) gave DFT its first guess, and found no other low minimum by pushing the atoms around this vacancy.", "The crystal lies above a mixture that has elemental Ni, so Ni's chemical potential in it may be above the element's, which would raise the energy by as much."]}, "run_times": {"this_property": ["The learned potential PET-OMat, relaxations of a supercell with a vacancy (55 atoms, 1 defect position): 34 s on 16 vCPUs (AMD EPYC).", "r²SCAN relaxation in a fixed cell, 3 runs (16 k-points): from 35 s (55 atoms, 4 steps) to 37 s (56 atoms, 5 steps) on 16 vCPUs, summing to 1.8 min.", "r²SCAN single point, 7 runs (55 atoms, spin-polarised): from 24 s (16 k-points) to 13 min (162 k-points) on 16 vCPUs, summing to 30 min.", "r²SCAN single point, 2 runs (7 atoms): 8 s (128 k-points) and 27 s (1,296 k-points) on 4 vCPUs (Intel Xeon).", "Together these used 8.6 vCPU-hours.", "Its runs, timed or not, include those on the perfect crystal, but not any shared ones behind its element's energy."]}}